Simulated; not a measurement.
{"formula": "Ti2MoB2", "space_group": "P4/mbm", "property": "plasma frequency and Fermi velocity", "method": {"name": "r²SCAN", "program": "The DFT code and BoltzTraP2 26.3.1", "known_error": "In our tests on 28 metals, its plasma frequencies missed the measured ones by 13% in the median and were mostly too high, most of all in the magnets Fe and FeSn, at 1.7 and 2.6 times the measured."}, "notes": ["BoltzTraP2 interpolated the bands from 440 irreducible k-points. The sums over the Fermi surface are at 300 K, without spin–orbit coupling. The plasma frequency is Drude's, unscreened. All electrons are taken to have one mean free path λ, which isn't calculated. Correlations that make electrons heavier are left out."], "structure": {"cell": {"a": 6.021, "c": 3.159}, "sites": [["Ti", "4g", 0.1828, 0.6828, 0], ["Mo", "2b", 0, 0, 0.5], ["B", "4h", 0.3946, 0.8946, 0.5]], "relaxed_in": "r²SCAN", "starting_structure": "a calculated one from the Alexandria database"}, "values": {"plasma_frequency_eV": 5.06, "rms_fermi_velocity_1e5_m_per_s": 4.92, "resistivity_times_mean_free_path_1e-16_ohm_m2": 9.77, "lowest_plasma_frequency_eV": 4.24, "highest_plasma_frequency_eV": 6.4, "resistivity_times_mean_free_path_along_best_axis_1e-16_ohm_m2": 6.4, "resistivity_times_mean_free_path_along_worst_axis_1e-16_ohm_m2": 13.3}, "ground_state": {"method": "r²SCAN", "program": "dft", "energy_above_hull_meV_per_atom": 21, "magnetic_order": "none"}, "notes_on_the_results": {"notes": ["The plasma frequency is 4.24 eV in the ab plane and 6.40 along c, with a root mean square of 5.06. On their own k-mesh, these sums have 0.46 states per eV and atom at the Fermi level.", "The resistivity times λ is 13.3 × 10⁻¹⁶ Ω m² in the ab plane and 6.40 along c, with a harmonic mean of 9.77."]}, "run_times": {"this_property": ["r²SCAN single point with band energies (10 atoms, 400 k-points, bands at 80 k-points): 14 s on 4 vCPUs (AMD EPYC).", "r²SCAN single point with band energies, 4 runs (10 atoms, 400 k-points): from 6 s (bands at 180 k-points) to 10 s (bands at 440 k-points) on 16 vCPUs (AMD EPYC), summing to 34 s.", "BoltzTraP2, band interpolation and Boltzmann transport, 3 runs (10 atoms): from 4 s (8 bands, 80 irreducible k-points) to 5 s (8 bands, 440 irreducible k-points) on 4 vCPUs (AMD EPYC), summing to 14 s.", "Together these used 11 vCPU-minutes."]}}